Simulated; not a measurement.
{"formula": "CaLaPdAu", "space_group": "Amm2", "property": "surface energy and work function", "of": {"face": "(0 0 1)", "terminations": ["La, with Pd at 0.57 Å beneath it as cut", "Ca, with Au at 0.63 Å beneath it as cut"]}, "method": {"name": "r²SCAN on a slab", "program": "dft", "known_error": "In our r²SCAN tests, work functions were 0.2 eV too low on average and up to 0.7 (37 faces of 16 crystals), and five elements' mean surface energies within 21% of measurement; compounds' are untested."}, "notes": ["The surface stress is rough: in our test on one face of a metal, it went from 0.8 to 1.9 N/m with the mesh and the thickness.", "The cut breaks 5.5 Ca–Pd (3.11 Å) and 5.5 La–Au (3.17 Å) bonds per nm², for the two new faces together.", "The slab's two sides differ, so its energy and stress are their means, and any pair of numbers is in the order of the terminations.", "The slab is bare and stoichiometric. A learned potential (PET-OMat) chose its cut and starting positions, from which r²SCAN relaxed it, with its middle held. A reconstruction may have been missed, and no other thickness was tried.", "The values leave out spin–orbit coupling."], "structure": {"cell": {"a": 4.5, "b": 4.017, "c": 11.274}, "sites": [["Ca", "2a", 0, 0, 0], ["La", "2b", 0.5, 0, 0.2746], ["Pd", "2a", 0, 0, 0.7241], ["Au", "2b", 0.5, 0, 0.5561]], "relaxed_in": "r²SCAN", "starting_structure": "a calculated one from the Alexandria database", "slab": {"atoms": 12, "thickness_A": 16.9, "surface_cell": {"a": 4.02, "b": 4.5, "gamma": 90.0}}}, "values": {"mean_surface_energy_J_per_m2": 0.7, "work_function_eV": [2.61, 2.59], "mean_tensile_surface_stress_averaged_over_directions_N_per_m": 1.0, "outer_atoms_move_out_from_slab_middle_A": [{"La": -0.06}, {"Ca": -0.03}]}, "ground_state": {"method": "r²SCAN", "program": "dft", "energy_above_hull_meV_per_atom": 3, "magnetic_order": "none"}, "run_times": {"this_property": ["The learned potential PET-OMat, first guess at the structure, which DFT may not use (4 atoms): 8 s on 4 vCPUs (AMD EPYC).", "The learned potential PET-OMat, screening and relaxations of candidate slabs, 3 runs (at most 112 atoms): from 34 s (1 face) to 2.0 min (13 faces) on 16 vCPUs (AMD EPYC), summing to 3.3 min.", "r²SCAN relaxation in a fixed cell, 5 runs (cell with vacuum): from 21 s (12 atoms, 81 k-points, 4 steps) to 3.0 min (32 atoms, 36 k-points, 5 steps) on 16 vCPUs (Intel Xeon), summing to 7.6 min.", "r²SCAN single point, 7 runs: from 39 s (8 atoms, 1,050 k-points) to 2.1 min (32 atoms, 65 k-points, cell with vacuum) on 16 vCPUs (Intel Xeon), summing to 8.0 min.", "r²SCAN single point, 3 runs (4 atoms): from 63 s (2,940 k-points) to 92 s (2,340 k-points) on 4 vCPUs (Intel Xeon), summing to 4.0 min.", "Together these used 5.3 vCPU-hours.", "These runs were for 5 cuts of its faces together."]}}